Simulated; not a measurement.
{"formula": "La2Si2O7", "space_group": "P-1", "property": "barrier to an ion's migration", "of": {"ion": "La", "charge": 3, "mechanism": "vacancy", "path": "the easiest that leads in all three directions"}, "method": {"name": "r²SCAN in a supercell, on paths from nudged elastic bands in the learned potential PET-MAD", "program": "The DFT code, with UPET 0.3.1 and ASE 3.30 for the paths"}, "notes": ["The barrier is the least energy, above the lowest form of one isolated vacancy, at which the hops that were found join into one network in three directions. The energy to make the vacancy, its binding to other defects, and zero-point motion are left out.", "The supercell has 88 atoms and repeats every 9.6 Å, with the crystal's lattice held. The vacancy is made by removing La³⁺, against a uniform background charge, so no polaron goes with it. A real vacancy may take a lower charge than that.", "The potential's own figures come from structures that the learned potential PET-MAD relaxed and DFT didn't. The potential was trained on r²SCAN, and has no notion of charge.", "Within one search, any second potential only recalculates the energies, with no atom moved, and its figures aren't given here.", "An element's sites are numbered in the order in which the structure lists them.", "The search follows a limited number of forms and hops, and can miss a lower path.", "Fixed settings of the search for hops, unless a run says otherwise: BFGS relaxes the defect's forms to 0.015 eV/Å or for 150 steps, whichever comes first. Each hop is first relaxed halfway along, in up to 5 of the roomiest ways past the atoms in between. Only hops that may bear on a barrier, and a few more, get a band, by one of those ways. Another way gets one only if its middle lies below that band's top, so a lower way can be missed. A band starts with 5 to 9 images between its ends, and has springs of 1 eV/Å² and the improved tangent. FIRE moves it to 0.3 eV/Å or for 25 steps, and then, with its top image climbing and looser limits for the others, to 0.04 eV/Å or for 80 steps. A band that passes a resting place is split there. A top image that hasn't settled is then moved on its own, by BFGS. A hop is given up if its ends relax to other places, if over 0.12 eV/Å is left on its top image, or if an atom jumps over 2.2 Å between images. In a larger cell BFGS relaxes each form and saddle to 0.01 eV/Å or for 110 steps, with a saddle kept from moving along its band. Any band still running 120 minutes into the search is stopped, and so is any relaxation at 180 minutes.", "Fixed settings of DFT's correction of a hop: it takes up to 10 quasi-Newton steps, which start from the potential's force constants and move no atom over 0.2 Å. They end once the next is predicted to change the energy by under 0.02 eV, or 0.06 after the last that is allowed, and that change is added. A saddle whose first forces reach 0.15 eV/Å (rms) is also tested by a step off it, if any step is left.", "The remaining notes are on the crystal's structure and ground state.", "The gap in r²SCAN is typically 20 to 30% too narrow, by our tests."], "caution": "Some of these results are doubtful; see the notes after them.", "values": {"barrier_in_all_three_directions_eV": 3.52, "hops_calculated_in_DFT": [{"between": "La2 and La4", "length_Å": 4.0, "direction": "along [112]", "saddle_above_the_lowest_form_eV": 2.61}, {"between": "La3 and La1", "length_Å": 4.07, "saddle_above_the_lowest_form_eV": 2.91}, {"between": "La3 and La1", "length_Å": 3.86, "saddle_above_the_lowest_form_eV": 2.98}, {"between": "La4 and La3", "length_Å": 4.71, "saddle_above_the_lowest_form_eV": 3.01}, {"between": "La2 and La4", "length_Å": 4.77, "saddle_above_the_lowest_form_eV": 3.37}, {"between": "La2 and La1", "length_Å": 4.76, "saddle_above_the_lowest_form_eV": 3.52}, {"between": "La4 and La4", "length_Å": 4.11, "direction": "along [1 1 −1]", "saddle_above_the_lowest_form_eV": 3.62}, {"between": "La2 and La1", "length_Å": 3.99, "saddle_above_the_lowest_form_eV": 3.64}, {"between": "La2 and La4", "length_Å": 5.0, "saddle_above_the_lowest_form_eV": 3.9}, {"between": "La2 and La3", "length_Å": 4.72, "saddle_above_the_lowest_form_eV": 4.01}, {"between": "La4 and La1", "length_Å": 4.69, "saddle_above_the_lowest_form_eV": 4.07}, {"between": "La3 and La1", "length_Å": 4.95, "saddle_above_the_lowest_form_eV": 4.55}], "energy_above_the_lowest_form_eV": {"La2": 0.0, "La4": 0.08, "La3": 0.13, "La1": 0.61}, "neighbours_of_the_moving_ion": {"at_the_limiting_saddle": "4 O at 2.22 to 2.45 Å, 2 more O at 2.77 to 2.83 Å and 3 Si at 2.84 to 3.19 Å", "nearest_other_atom_there": "O at 2.96 Å", "nearest_O_there_had_they_not_moved": "1.55 to 2.73 Å", "nearest_O_when_it_is_on_its_lattice_site": "9 at 2.44 to 2.83 Å"}, "by_the_learned_potential_alone": {"barrier_in_all_three_directions_without_size_correction_eV": null, "energies_along_the_limiting_hop_without_size_correction_eV": [0.0, 0.44, 1.48, 2.71, 3.31, 3.51, 3.05, 1.95, 1.24, 0.85, 0.63], "limiting_hop_bows_by_Å": 0.5}}, "structure": {"cell": {"a": 6.82, "b": 6.875, "c": 12.517, "alpha": 82.84, "beta": 88.3, "gamma": 88.88}, "sites": [["La", "2i", 0.0809, 0.3337, 0.1558], ["La", "2i", 0.2377, 0.7152, 0.3517], ["La", "2i", 0.3226, 0.2631, 0.8615], ["La", "2i", 0.3692, 0.8671, 0.6394], ["Si", "2i", 0.1625, 0.8141, 0.0885], ["Si", "2i", 0.1634, 0.1942, 0.4118], ["Si", "2i", 0.2268, 0.3956, 0.6068], ["Si", "2i", 0.4302, 0.7844, 0.8962], ["O", "2i", 0.0037, 0.3266, 0.9517], ["O", "2i", 0.0182, 0.8663, 0.6546], ["O", "2i", 0.0608, 0.9817, 0.1499], ["O", "2i", 0.0766, 0.4155, 0.7086], ["O", "2i", 0.0926, 0.2832, 0.5242], ["O", "2i", 0.2937, 0.6384, 0.8385], ["O", "2i", 0.2974, 0.3521, 0.3363], ["O", "2i", 0.2995, 0.9035, 0.9827], ["O", "2i", 0.3035, 0.5971, 0.5423], ["O", "2i", 0.3085, 0.67, 0.1655], ["O", "2i", 0.3072, 0.0053, 0.447], ["O", "2i", 0.3804, 0.3151, 0.045], ["O", "2i", 0.4026, 0.2505, 0.6531], ["O", "2i", 0.4886, 0.9621, 0.8039]], "relaxed_in": "r²SCAN", "starting_structure": "a measured one from the Crystallography Open Database"}, "ground_state": {"method": "r²SCAN", "program": "dft", "energy_above_hull_meV_per_atom": 0, "magnetic_order": "none"}, "notes_on_the_results": {"notes": ["As the potential relaxes it in this supercell, without DFT, the vacancy is lowest at La2. It is 0.13 eV higher at La4, 0.16 eV higher at La3 and 0.63 eV higher at La1.", "The path also needs 3 other kinds of hop, with lower saddles, which this calculation left to the potential.", "The barrier isn't corrected for the strain between the defect and its periodic copies, which is often worth 0.1 eV. The potential's correction, from a cell of 264 atoms (13.8 Å), wasn't applied, since not every form and saddle could be followed into that cell. By a sum over point charges, the charge's interaction with its copies makes the barrier too high by about 2.1 eV divided by the static permittivity, which wasn't calculated.", "On the potential's vacancy and saddle, r²SCAN found forces of 0.20 eV/Å (rms). Relaxing them in r²SCAN moved atoms by up to 0.10 Å. That took 1 step for the vacancy and 1 step for the saddle.", "Of 24 candidate hops, the potential has a finished band for 18. With no correction for the cell's size, it has the limiting hop's top at 3.51 eV. The lowest hops that this calculation left to the potential are one from La2 to La3, of 3.95 Å along [2 0 −1], with its top at 2.03 eV; one from La4 to La3, of 4.13 Å, at 2.11 eV; one from La4 to La1, of 4.09 Å along [2 1 −1], at 2.30 eV. Those with no finished band include one from La2 to La2, of 5.74 Å, whose roughly relaxed middle lies at 4.98 eV.", "The easiest path, which crosses the crystal along [1 0 −1], takes 2.91 eV, by a calculation that rests partly on structures which only the potential relaxed.", "The potential's own barrier has no value, since the vacancy's forms shift against each other by 0.16 eV between supercells of 88 and 264 atoms. Taken as they stand, its energies give 3.51 eV in this supercell. The potential's own barrier is rough, as any over 3 eV is, since a potential learns few cells that are so squeezed."]}, "run_times": {"this_property": ["The learned potential PET-MAD, relaxations and nudged elastic bands for a vacancy's hops, then single points of the smaller cell in PET-OMat (87 atoms, at least 18 paths, minima and saddles relaxed again with 263 atoms): 30 min on 16 vCPUs (AMD EPYC).", "The learned potential PET-MAD, finite-difference Hessian to precondition DFT's steps, 16 runs (87 atoms): 60 s to 2.1 min each on 4 vCPUs, summing to 25 min.", "r²SCAN single point, 46 runs (87 atoms, 1 k-point, charged cell): 14 to 29 s each on 4 vCPUs (AMD EPYC), summing to 18 min.", "Together these used 11 vCPU-hours."]}}